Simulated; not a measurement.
{"formula": "InCrI6", "space_group": "C2", "property": "refractive index and optical absorption", "method": {"name": "r²SCAN+U+rVV10 by independent particles, moved to HSE06's gap, without excitons, local fields, phonons or spin–orbit coupling", "program": "dft", "known_error": "We have no test on magnets, and in our tests on 54 other crystals with direct gaps over 1.2 eV, it missed the refractive index measured below the gap by 3% on average."}, "notes": ["In a magnet one shift for all transitions is crude, and those within an ion's own shell, which colour many such crystals, are missing. Local fields would lower the index and the absorption most for light polarised perpendicular to its layers. In our tests on four layered semiconductors, that index less the one within the layers was 0.2 to 0.6 too high, so a large birefringence may be half the real one, and a small one many times too small or of the wrong sign. If p, d or f levels of I form a band edge, spin–orbit coupling mixes them, which can brighten a weak or forbidden transition, though not one that parity forbids.", "The onsets share the error of HSE06's gap. In our tests on 44 magnetic insulators of 3d metals, HSE06 missed the measured gap, mostly an edge of absorption, by 0.7 eV on average, and was usually too wide.", "The remaining notes are on the crystal's structure and ground state.", "In our tests on five chlorides and bromides, the gap in r²SCAN with a U was up to 1.5 eV too narrow.", "With spin–orbit coupling a gap in r²SCAN+U+rVV10 is usually too narrow, so it needn't be nearer the real one than the gap without.", "r²SCAN+U+rVV10 can choose the wrong magnetic order, or give one to a crystal that really has none."], "caution": "Some of these results are doubtful; see the notes after them.", "values": {"refractive_index_at_long_wavelengths": 2.38, "electronic_permittivity": 5.68, "refractive_index_at_589_nm": 2.78, "refractive_index_at_589_nm_by_polarisation": {"at 30° from c": 2.7, "at 29° from a": 2.81, "at 27° from b": 2.84}, "birefringence_at_long_wavelengths": 0.082, "birefringence_at_589_nm": 0.139, "abbe_number": null, "onset_of_direct_absorption_at_1_per_μm_eV": 2.2, "onset_above_band_gap_eV": 0.12, "onset_of_direct_absorption_at_10_per_μm_eV": 2.34, "direct_absorption_at_589_nm_per_μm": 0, "efficiency_of_an_ideal_solar_cell_0.5_μm_thick_by_direct_absorption_percent": 17.5}, "structure": {"cell": {"a": 7.109, "b": 12.294, "c": 7.148, "beta": 108.78}, "sites": [["In", "2a", 0, 0, 0], ["Cr", "2a", 0, 0.6666, 0], ["I", "4c", 0.2286, 0.8247, 0.2435], ["I", "4c", 0.2362, 0.6642, 0.7617], ["I", "4c", 0.2383, 0.5116, 0.2412]], "relaxed_in": "r²SCAN+U+rVV10 (U = 1 eV on Cr)", "starting_structure": "a calculated one from the Open Quantum Materials Database"}, "ground_state": {"method": "r²SCAN+U+rVV10", "program": "dft", "energy_above_hull_meV_per_atom": 7, "magnetic_order": "antiferromagnetic", "kind_of_order_is_decided_in_this_method": false}, "notes_on_the_results": {"notes": ["Every transition is moved up by 0.70 eV, which makes the least direct gap 2.14 eV, as in HSE06. The band gap in HSE06 is 2.08 eV, and without phonons nothing is absorbed between the two.", "The transition across r²SCAN+U+rVV10's least direct gap is weak: its Kane energy 2|p|²/m is 0.01 eV, as a mean over polarisations. The first transition at that point whose mean Kane energy is 1 eV or more lies 2.41 eV higher.", "The polarisations' onsets lie close together: their spread, from where one reaches 1 per μm to where all do, is 0.05 eV.", "Up to 9 eV, the mean ε₂, smoothed by 0.1 eV, has peaks of 3.3 at 2.5 eV, 5.8 at 4.5 eV and 6.3 at 6.8 eV.", "The mean index rises by 0.0343 from 656 to 486 nm, for an Abbe number of 52.2, which doesn't count, since the crystal absorbs at or near those wavelengths.", "Sunlight (AM1.5G) offers 12.8 mA/cm² above the band gap of 2.08 eV, of which a film 500 nm thick on a mirror, with no reflection at its front, absorbs 10.7 by direct transitions. With only the radiative loss of a perfect absorber with that gap, a film's efficiency would be 17.5%.", "Spin–orbit coupling, which is left out, narrows the band gap by an estimated 0.24 eV, and may move the onsets by as much. The absorption at 589 nm could then be much stronger.", "The remaining notes are on the crystal's structure and ground state.", "The magnetic order is undecided, since the lowest states are too close to rank with confidence. The spins lie 7.1 Å or more apart and hardly couple, so they would be paramagnetic at all but the lowest temperatures.", "The gap depends on the order: in r²SCAN+U+rVV10 and on the same k-points, another state, with a net moment of 3.0 μB per formula unit, has a gap that is 0.16 eV narrower."]}, "run_times": {"this_property": ["HSE06 single point with band energies (16 atoms, 18 k-points, bands at 7 k-points, spin-polarised): 2.9 min on 32 vCPUs (Intel Xeon).", "r²SCAN+U+rVV10 single point with independent-particle optics (16 atoms, 96 k-points, 239 bands, k·p interpolation between the k-points, spin-polarised): 9.3 min on 16 vCPUs (Intel Xeon).", "r²SCAN+U+rVV10 single point with independent-particle optics (16 atoms, 96 k-points, 1 k-point for the optics, 38 empty bands, spin-polarised): 3.5 min on 16 vCPUs (Intel Xeon).", "Together these used 5.0 vCPU-hours."]}}